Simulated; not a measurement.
{"material": "amorphous Ge₃₀Sb₂₁Se₂₆S₂₃", "nominal_atomic_percent": {"Ge": 30.0, "S": 23.0, "Sb": 21.0, "Se": 26.0}, "how_its_cells_were_made": "A learned potential (a NEP) cooled 6 melts of about 100 atoms (starting temperature 1200 K) at 0.7 K/ps, under 0.3 GPa, and another, PET-MAD, annealed them. VASP, in r²SCAN+rVV10 without spin, then relaxed each glass's atoms and volume at 0 K. The melts were cooled under a load, which was chosen to bring six trial glasses near their measured densities. So fast a quench leaves more disorder than a real glass has, and the composition may really crystallise or unmix.", "cell": "Number 3 of 6. One cell's values scatter about the glass's.", "atoms_in_the_cell": {"Ge": 29, "S": 22, "Sb": 20, "Se": 25}, "structure": {"method": "A learned potential's quench, last relaxed in r²SCAN+rVV10 by our DFT code.", "cubic_cell_side_angstrom": 13.843, "positions_angstrom": {"Ge": [[5.74, 6.34, 10.31], [6.32, 9.66, 12.7], [4.55, 13.24, 11.95], [8.61, 13.48, 4.77], [9.45, 11.0, 9.4], [5.3, 9.83, 7.63], [1.84, 7.22, 10.58], [12.36, 0.32, 2.62], [11.48, 0.37, 12.74], [10.35, 2.54, 11.98], [11.09, 10.0, 12.46], [11.06, 2.04, 5.89], [8.39, 4.66, 3.0], [2.56, 0.33, 2.73], [8.84, 1.11, 2.86], [0.54, 1.32, 5.61], [2.07, 9.39, 5.44], [1.67, 10.92, 2.75], [5.86, 1.86, 10.09], [2.89, 3.83, 1.56], [7.23, 11.03, 6.66], [3.77, 6.28, 12.04], [9.15, 11.46, 1.46], [13.47, 4.42, 4.63], [9.08, 8.66, 1.09], [7.92, 5.11, 10.81], [2.06, 4.67, 3.79], [13.05, 9.52, 11.06], [0.16, 7.52, 3.49]], "S": [[12.86, 1.4, 0.56], [2.74, 8.77, 9.24], [11.95, 4.27, 12.41], [4.59, 12.03, 13.84], [0.62, 8.24, 12.26], [7.61, 3.2, 9.43], [2.6, 9.4, 1.48], [4.21, 11.48, 10.58], [9.7, 11.59, 11.52], [4.2, 8.59, 12.72], [5.07, 5.19, 8.38], [0.52, 1.67, 3.36], [9.16, 0.12, 0.94], [2.94, 11.39, 4.51], [10.83, 2.12, 3.4], [3.44, 1.72, 1.04], [2.08, 0.53, 9.45], [2.59, 0.61, 6.09], [13.2, 0.95, 11.21], [2.28, 6.83, 3.08], [9.05, 1.07, 6.44], [7.82, 12.24, 8.55]], "Sb": [[10.26, 11.48, 4.12], [2.6, 10.56, 13.14], [10.48, 7.63, 3.33], [12.85, 3.91, 0.92], [2.49, 1.2, 11.86], [3.07, 2.23, 7.91], [8.64, 6.15, 6.94], [10.33, 5.08, 4.8], [10.89, 2.88, 9.32], [12.67, 8.45, 8.63], [13.45, 3.3, 10.57], [13.34, 12.67, 8.79], [5.23, 7.14, 1.9], [6.9, 3.86, 7.02], [6.46, 8.89, 9.92], [10.19, 5.67, 9.39], [3.66, 11.98, 8.22], [8.07, 3.49, 13.06], [1.16, 10.33, 7.88], [3.37, 6.43, 6.89]], "Se": [[3.98, 4.43, 5.28], [5.41, 0.96, 7.98], [1.02, 12.67, 1.34], [4.99, 4.78, 0.89], [11.34, 11.15, 7.95], [9.5, 4.93, 0.84], [13.59, 6.68, 5.66], [13.71, 9.87, 4.02], [4.11, 3.12, 11.1], [12.58, 13.7, 5.85], [7.02, 6.49, 3.69], [6.41, 12.69, 5.14], [12.49, 7.06, 1.76], [0.04, 11.74, 11.17], [7.06, 2.7, 2.94], [5.04, 8.18, 5.9], [8.91, 9.77, 5.54], [11.52, 11.0, 0.72], [6.75, 0.35, 11.65], [0.17, 6.21, 9.21], [7.08, 7.48, 0.04], [1.33, 4.58, 13.72], [0.28, 3.36, 6.8], [10.09, 7.9, 12.83], [8.93, 8.7, 9.19]]}}, "density": {"method": "The volume that VASP's r²SCAN+rVV10 gave after the learned potential's quench.", "known_error": "It was about 4% under the measured density in 32 chalcogenide glasses and films.", "g_per_cm3": 4.52}, "thermal_conductivity": {"method": "Calculated by the harmonic theory of Allen and Feldman, in r²SCAN+rVV10 without spin, by our plane-wave PAW DFT code. That relaxed the cell's atoms again at its volume, to 0.003 eV/Å, and found its force constants by perturbation theory, at 300 eV and Γ. They were interpolated to 4×4×4 wavevectors, with the long-ranged forces of the Born charges. A mode's diffusivity sums its couplings to the others by the heat flux, and we gave that sum's delta function a Gaussian's standard deviation of 0.46 meV, which is four spacings of the lower half of the modes. The modes have Bose–Einstein statistics, and the structure is frozen at every temperature. Anharmonicity, the long free paths of sound waves, any electrons' heat and a film's interfaces are left out.", "known_error": "It usually reads low, and it failed its check on changes. For about 35 chalcogenide glasses and films at room temperature, it gave a median of about 0.75 of the measured value, and 0.6 to 1.15 for eight in ten. Most bulk selenides read about 0.7, as did Ge₂Sb₂Te₅, the best-measured film, while one laboratory's films and two Te-rich glasses mostly read high. It followed the changes among bulk Ge–Ga–Se glasses, but among like tellurides it did worse than assuming none. Other temperatures are unchecked, and many such glasses soften or crystallise below 600 K.", "at_300_k_w_per_m_k": 0.178, "along_x_y_and_z_at_300_k_w_per_m_k": [0.178, 0.186, 0.169], "by_temperature_w_per_m_k": {"100 K": 0.157, "150 K": 0.168, "200 K": 0.174, "250 K": 0.176, "300 K": 0.178, "400 K": 0.179, "500 K": 0.18, "600 K": 0.18}}, "dielectric_response": {"method": "Perturbation theory in r²SCAN+rVV10 by our DFT code, on one shifted k-point, with the ions' part from the harmonic modes at Γ. One soft mode can dominate that part in a cell.", "known_error": "These weren't checked against measurements, and defect levels in a quenched cell's gap can inflate them. In 99 chalcogenide cells the electronic constant was a median 6% above that of a method in VASP, and the static one 9%. In this cell, the program warned that the k-points may be too few for this response.", "electronic_dielectric_constant": 13.4, "static_dielectric_constant": 29.6, "mean_born_charges_e": {"Ge": 2.08, "S": -2.23, "Sb": 1.72, "Se": -1.82}}, "run_times": ["r²SCAN+rVV10 relaxation, perturbation theory with a field and Allen–Feldman sums in our DFT code (96 atoms): 728 s on 16 vCPUs (AMD EPYC)."]}